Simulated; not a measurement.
{"formula": "LaMg2NbN4", "space_group": "Pmn2_1", "property": "point defect", "of": {"defect": "Co on Mg's site"}, "method": {"name": "r²SCAN supercell at one k-point, searched from several starting structures in PBEsol, corrected for its size, and set against HSE06's band edges", "program": "VASP 6.6.1, with our DFT code for the band edges and the permittivity, and pydefect 0.10.1 for the correction", "known_error": "Twenty-nine levels of Ti to Cu, nearly all in tetrahedral semiconductors, were 0.2 eV from measured ones on average, but both in gaps of over 3.5 eV were 0.8 too high; formation energies were 0.5 eV off for Schottky and Frenkel pairs, nearly all in halides, and a like calculation of neutral oxygen vacancies was 0.8 eV off."}, "notes": ["Charges from +3 to −3 were calculated, in a supercell of 64 atoms whose images lie 10.9 Å apart. There, at one mean-value k-point, away from Γ, VASP relaxed 39 defect structures with PBEsol, and then, with r²SCAN, the best at each charge that the defect held. A relaxation stops, often at its first step in the second functional, once it is predicted to gain under 4 meV more in the first or 8 meV in the second, and that gain is counted. One that runs out of steps may have up to 50 meV left. The size correction (after Kumagai and Oba) uses a static permittivity of 11.6 to 15.5 by axis.", "The remaining notes are on the crystal's structure and ground state.", "The gap in r²SCAN is typically 20 to 30% too narrow, by our tests."], "caution": "Some of these results are doubtful; see the notes after them.", "structure": {"cell": {"a": 7.4, "b": 5.938, "c": 5.465}, "sites": [["La", "2a", 0, 0.1776, 0], ["Mg", "4b", 0.2493, 0.3316, 0.4846], ["Nb", "2a", 0, 0.8056, 0.4797], ["N", "2a", 0, 0.1352, 0.5322], ["N", "2a", 0, 0.786, 0.1245], ["N", "4b", 0.2162, 0.6608, 0.6055]], "relaxed_in": "r²SCAN", "starting_structure": "a calculated one from the Alexandria database"}, "values": {"host_band_gap_eV": 3.5, "stable_charges": [2, 1, 0, -1], "transition_levels": [{"charges": "+2/+1", "above_valence_band_eV": 0.67, "below_conduction_band_eV": 2.83}, {"charges": "+1/0", "above_valence_band_eV": 1.27, "below_conduction_band_eV": 2.23}, {"charges": "0/-1", "above_valence_band_eV": 2.63, "below_conduction_band_eV": 0.87}], "formation_energy_with_fermi_level_at_valence_band_top_eV": {"+3": -0.31, "+2": -0.32, "+1": 0.35, "0": 1.62, "-1": 4.25, "-2": 7.77, "-3": 11.63}, "formation_energy_with_fermi_level_in_mid_gap_eV": 1.62, "growth_for_these_energies": {"favours_the_defect": "most", "chemical_potentials_from_elements_at_0_K_eV": {"Co": 0.0, "Mg": -0.96}, "in_equilibrium_with": ["the phases into which the crystal would decompose, in its place", "elemental Co", "N₂ gas at 1000 K and 1 bar", "solid LaN from our own calculations", "solid Mg₂NbN₃ from the Materials Project", "solid La₃Nb₂N₆ from the Materials Project"]}, "unpaired_electrons": {"+2": 5, "+1": 4, "0": 3, "-1": 2}, "capture_of_a_carrier": {"charge_before": 1, "captures": "electron", "zero_phonon_line_eV": 2.23, "relaxation_energy_eV": 0.52, "mean_phonon_energy_meV": 70, "huang_rhys_factor": 7.4, "classical_barrier_to_nonradiative_capture_eV": 1.42, "emission_peak_if_radiative_eV": 1.72, "emission_width_at_300_K_eV": 0.48}}, "ground_state": {"method": "r²SCAN", "program": "our DFT code", "energy_above_hull_meV_per_atom": 10, "magnetic_order": "none"}, "notes_on_the_results": {"notes": ["Aligned by the mean electrostatic potential, HSE06's valence-band top lies 0.52 eV below r²SCAN's, and its conduction-band bottom 0.13 eV above r²SCAN's, whose gap is 2.85 eV with the supercell's settings. Unless it is said below, a deep level stays put while those edges move, so its depth changes by that edge's shift.", "At a charge of +1, with four unpaired electrons and 75% of the atoms' spin on one Co, it has 4 N at 1.91 to 2.02 Å, where Mg had 4 N at 2.08 to 2.20 Å. At a charge of 0, with three unpaired electrons and 87% of the atoms' spin on one Co, it has 4 N at 2.01 to 2.14 Å, where Mg had 4 N at 2.08 to 2.20 Å. At a charge of +2, with five unpaired electrons and 65% of the atoms' spin on one Co, it has 4 N at 1.87 to 1.99 Å, where Mg had 4 N at 2.08 to 2.20 Å. At a charge of −1, with two unpaired electrons and 92% of the atoms' spin on one Co, it has 3 N at 1.89 to 2.10 Å, where Mg had 4 N at 2.08 to 2.20 Å (of which 1 N is now 3.24 Å away), and lies 0.7 Å off the site.", "At a charge of −3 it or the atoms near it can rearrange, but the best such structure that was found misses being stable by 0.37 eV where it comes nearest: it has 3 N at 2.04 to 2.13 Å, where Mg had 4 N at 2.08 to 2.20 Å (of which 1 N is now 3.18 Å away), and lies 0.8 Å off the site, and one La atom has moved 0.8 Å towards the defect's site.", "These energies put the crystal 10 meV per atom above its competing phases of other formulas, which is within the functional's error, so it is taken as level with them, which narrows the chemical potentials' range or fixes them.", "At a charge of +1 the defect can capture an electron from the conduction-band bottom, which frees 2.23 eV. The atoms then move, by 1.6 amu^½ Å in mass-weighted distance, and give 0.52 eV to phonons, so the emission peaks at 1.72 eV. Of that relaxation, 0.19 eV is the correction for the cell's size, mostly for the ions' polarisation beyond it. The motion and its forces are only those within the cell. By the forces that set off that motion, the phonons' mean energy is 70 meV, and so the Huang–Rhys factor is 7.4. That makes the band 0.45 eV wide at half its height in the cold, and 0.48 eV at 300 K. The two states' parabolas cross 1.4 eV up, which is the classical barrier to capture without light. Any error in HSE06's gap passes into these energies. Stiff modes rule the phonons' mean energy, so the Huang–Rhys factor is a lower bound. This isn't the light of a transition within Co's own d or f shells, which wasn't calculated. In our tests in GaN, this method's emission peaks were 0.15 to 0.9 eV too low.", "Where Co has a partly filled d or f shell, its levels are less sure, since r²SCAN misplaces such a shell. Much of the conduction-band bottom lies on La, whose 4f levels r²SCAN misplaces, so the defect's levels are less sure than usual.", "N₂ is taken as no richer than at 1000 K and 1 bar, and all else is at 0 K. With the Fermi level less than 0.16 eV above the valence-band top its energy is below zero, so it would form until it had pushed the Fermi level back.", "Only the nearest neighbours are listed, so longer bonds may be left out. HSE06 often makes so wide a gap too narrow, by a few tenths of an eV or, in the widest, by over 2 eV, so levels may lie further from one edge or both than is given, and one just inside the true gap may be missed. The edges' error also passes into the formation energies of charged states, and of those with a shallow or localised carrier."]}, "run_times": {"this_property": ["Our DFT code, r²SCAN single point (16 atoms, 36 k-points): 10 s on 4 vCPUs (AMD EPYC).", "Our DFT code, HSE06 single point with band energies (16 atoms, 54 k-points, bands at 2 k-points): 1.7 min on 16 vCPUs (Intel Xeon).", "Our DFT code, r²SCAN single point with band energies (16 atoms, 72 k-points, bands at 4 k-points): 28 s on 4 vCPUs (Intel Xeon).", "Our DFT code, r²SCAN DFPT Γ-point phonons, permittivity and Born charges with their ground state (16 atoms, 36 k-points, further k-points of its own for the field's response): 41 s on 16 vCPUs (Intel Xeon).", "pydefect, finite-size charge corrections, 42 runs: 2 to 4 s each on 4 vCPUs (Intel Xeon), summing to 1.7 min.", "Its runs, timed or not, include those on the perfect crystal, and any on an element, but not those behind its hull of competing phases."]}}